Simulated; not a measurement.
{"formula": "YInS2", "space_group": "R3m", "property": "Seebeck coefficient against doping and temperature", "of": {"carriers": "holes"}, "method": {"name": "Boltzmann equation at a constant relaxation time, on HSE06's bands with spin–orbit coupling, as our own script fitted them to its levels and r²SCAN's", "program": "The DFT code and BoltzTraP2 26.3.1", "known_error": "In our only tests with gaps over 1 eV in r²SCAN, on three oxides and TiCoSb, whose gaps reach 2.2 eV, it fell short of all 14 measured coefficients, typically by a third."}, "notes": ["BoltzTraP2 interpolated the bands from 289 k-points that symmetry leaves distinct, and misses further points near the edges by about 1 meV.", "Each mass is that of one parabolic band with as many holes and the same conductivity or Seebeck coefficient.", "The values without an axis are for grains of all orientations side by side.", "While one sign of carrier conducts, the coefficient depends on how the relaxation time changes with energy, and not on its length. The second set of values has scattering in proportion to the density of states, which in doped crystals missed measurements by more, nearly always falling short, and sometimes had the wrong sign.", "The highest power factor is sought among the dopings of 10¹⁷ to 10²¹ per cm³ that give the coefficient the carriers' own sign, and leave the Fermi level within 0.5 eV of the gap.", "Doping only moves the Fermi level in the static crystal's bands, which is crude at 10²¹ per cm³. Phonon drag and polarons are left out, and whether the crystal can be so doped or so heated isn't calculated."], "caution": "Some of these results are doubtful; see the notes after them.", "values": {"net_doping_per_cm3": [1e+18, 1e+19, 1e+20, 1e+21], "seebeck_coefficient_microvolt_per_K": {"300 K": [366, 179, 53, null], "600 K": [457, 263, 101, null], "900 K": [512, 316, 141, null]}, "seebeck_coefficient_with_scattering_by_density_of_states_microvolt_per_K": {"300 K": [316, 136, 28, null], "600 K": [404, 212, 59, null], "900 K": [456, 260, 89, null]}, "seebeck_coefficient_by_axis_microvolt_per_K": {"a": {"300 K": [369, 182, 56, null], "600 K": [463, 269, 107, null], "900 K": [520, 325, 149, null]}, "c": {"300 K": [364, 177, 50, null], "600 K": [453, 259, 96, null], "900 K": [506, 310, 134, null]}}, "conductivity_over_relaxation_time_1e18_per_ohm_m_s": {"300 K": [0.086, 0.84, 7.4, null], "600 K": [0.08, 0.79, 7.1, null], "900 K": [0.075, 0.74, 6.8, null]}, "conductivity_over_relaxation_time_by_axis_1e18_per_ohm_m_s": {"a": {"300 K": [0.049, 0.49, 4.6, null], "600 K": [0.048, 0.47, 4.5, null], "900 K": [0.046, 0.46, 4.4, null]}, "c": {"300 K": [0.16, 1.5, 13, null], "600 K": [0.14, 1.4, 12, null], "900 K": [0.13, 1.3, 12, null]}}, "undoped_seebeck_coefficient_microvolt_per_K": {"900 K": 383}, "undoped_seebeck_coefficient_with_scattering_by_density_of_states_microvolt_per_K": {"900 K": 803}, "undoped_seebeck_coefficient_by_axis_microvolt_per_K": {"a": {"900 K": 63}, "c": {"900 K": 728}}, "undoped_conductivity_over_relaxation_time_1e18_per_ohm_m_s": {"900 K": 0.0011}, "undoped_conductivity_over_relaxation_time_by_axis_1e18_per_ohm_m_s": {"a": {"900 K": 0.00087}, "c": {"900 K": 0.0016}}, "undoped_carriers_of_each_sign_per_cm3": {"900 K": 1.1e+16}, "fermi_level_below_the_valence_band_top_eV": {"300 K": [-0.04, 0.03, 0.19, null], "600 K": [-0.15, -0.02, 0.18, null], "900 K": [-0.27, -0.09, 0.15, null]}, "conductivity_mass_in_electron_masses": {"300 K": [0.33, 0.34, 0.38, null], "600 K": [0.35, 0.36, 0.4, null], "900 K": [0.38, 0.38, 0.41, null]}, "seebeck_mass_in_electron_masses": {"300 K": [0.37, 0.37, 0.38, null], "600 K": [0.38, 0.38, 0.39, null], "900 K": [0.39, 0.39, 0.4, null]}, "highest_power_factor_over_relaxation_time_1e10_W_per_m_K2_s": {"300 K": 2.8, "600 K": 7.6, "900 K": 13}, "doping_at_that_power_factor_per_cm3": {"300 K": 2e+19, "600 K": 5e+19, "900 K": 1e+20}, "seebeck_coefficient_at_that_power_factor_microvolt_per_K": {"300 K": 136, "600 K": 140, "900 K": 141}, "gap_of_these_bands_eV": 1.46}, "structure": {"cell": {"a": 3.946, "c": 22.658}, "sites": [["Y", "3a", 0, 0, 0], ["In", "3a", 0, 0, 0.1708], ["S", "3a", 0, 0, 0.3986], ["S", "3a", 0, 0, 0.5976]], "relaxed_in": "r²SCAN+rVV10", "starting_structure": "a calculated one from the Alexandria database"}, "ground_state": {"method": "r²SCAN+rVV10", "program": "dft", "energy_above_hull_meV_per_atom": 84, "magnetic_order": "none"}, "notes_on_the_results": {"notes": ["The bands are r²SCAN's, corrected by a fit to HSE06's own levels at 60 k-points. Near the edges the fit misses a point that is left out of it by about 1 meV, on average.", "The bands have a gap of 1.46 eV, against a gap of 1.12 eV in r²SCAN with spin–orbit coupling.", "Within 0.3 eV of their top, the valence bands have maxima at the zone-boundary point k = (0, 0, 1.5) (one valley). Here k is in the reciprocal axes of the conventional cell. Valleys with a barrier of under 15 meV between them count as one.", "The undoped values hang on the gap, and the coefficient above all on the assumption that electrons and holes have the same relaxation time. At 900 K they hold only for a perfect crystal, since a real one's defects can outnumber so few carriers. At 900 K the coefficient can be tens of μV/K off, since the sums count no state over 18 kT from the Fermi level. At 300 and 600 K the gap is too wide for the sums to give them.", "A null Seebeck coefficient at one doping is where the Fermi level would lie over 0.5 eV beyond the gap, which wasn't calculated.", "The remaining notes are on the crystal's structure and ground state.", "Another structure of this formula, one built by analogy with a form of TlYS₂, in space group R-3m, lies 19 meV per atom below the crystal.", "At its size, the gap in r²SCAN+rVV10 is typically 20 to 40% too narrow, by our tests, and can be under half the real one."]}, "run_times": {"this_property": ["r²SCAN single point, 2 runs (4 atoms): 5 s (100 k-points) and 8 s (400 k-points) on 4 vCPUs (AMD EPYC).", "r²SCAN single point with band energies, 2 runs (4 atoms, 100 k-points): 6 s (bands at 21 k-points) and 8 s (bands at 80 k-points) on 4 vCPUs (AMD EPYC).", "r²SCAN+SOC single point with band energies, 5 runs (4 atoms, 100 k-points): from 9 s (bands at 12 k-points) to 20 s (bands at 50 k-points) on 4 vCPUs (Intel Xeon), summing to 67 s.", "r²SCAN+SOC single point with band energies, 2 runs (4 atoms, 100 k-points): 11 s (bands at 163 k-points) and 11 s (bands at 104 k-points) on 16 vCPUs (Intel Xeon).", "Gaussian-process model of a hybrid's correction to the bands, 3 runs: 1 s each on 4 vCPUs (AMD EPYC), summing to 3 s.", "HSE06+SOC single point with band energies, 2 runs (4 atoms, 81 k-points, light settings): 42 s (bands at 28 k-points) and 1.9 min (bands at 20 k-points) on 16 vCPUs.", "BoltzTraP2, band interpolation and Boltzmann transport (4 atoms, 6 bands, 289 irreducible k-points): 14 s on 4 vCPUs (AMD EPYC).", "BoltzTraP2, band interpolation and search for valleys (4 atoms, 6 bands, 289 irreducible k-points): 13 s on 4 vCPUs (AMD EPYC).", "Together these used 55 vCPU-minutes."]}}